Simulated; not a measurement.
{"formula": "AlF3", "space_group": "R-3c", "property": "a dopant's or impurity's charge states, levels and formation energy", "of": {"defect": "Ca on Al's site"}, "series": ["Guests on Al's site in AlF3 (R-3c)", "Ca on Al's site in different crystals"], "results": {"r²SCAN": {"method": {"name": "r²SCAN supercell at one k-point, searched from several starting structures in PBEsol, corrected for its size, and set against HSE06's band edges, with the energies of the states that are stable or nearly so from a larger supercell of 152 atoms", "program": "VASP 6.6.1 for the supercells and the alignment of the band edges, and our DFT code for the host's permittivities, gap in HSE06 and competing phases, with our own scripts for the search, the relaxations and the size correction", "known_error": "As it's run here, 23 levels of single acceptors were 0.20 eV from measured ones on average, or 48% of their mean depth, and mostly too deep. It gave no value for 1 more, which may be the harder ones. The tests of the method as it's run here weren't blind: the calculation, and our rules for which values count, were refined after results on those cases had been seen, though nothing was fitted to them. With earlier builds and no larger supercell, a blind test missed our pass mark on 15 acceptors, whose depths were 0.20 eV from measured ones on average (75% of the mean depth), and mostly too large. Localised holes have come out as much as 0.8 eV too deep, which for Zn in Ga₂O₃ was 108% of the measured depth. Formation energies were checked only for 8 interstitial 3d metals in Si, and were 0.43 eV (16%) from measured ones on average, and mostly too low.", "formation_energies": "They are VASP's, all lowered by 0.24 eV, which is our DFT code's difference from it on single points at a charge of −1, each with its own elements. That is because VASP's PAW files here are lighter."}, "values": {"host_band_gap_in_HSE06_eV": 10.52, "stable_charges": [0, -1], "further_charges_may_be_stable": true, "transition_levels": [{"charges": "0/-1", "rests_on": "the carrier's orbital in the distorted cell without it, which avoids self-interaction", "above_valence_band_eV": 3.06, "below_conduction_band_eV": 7.46, "kind": "hole localised at the defect"}], "formation_energy_with_fermi_level_at_valence_band_top_eV": {"0": 2.5, "-1": 5.56}, "formation_energy_with_fermi_level_in_mid_gap_eV": 0.3, "growth_for_these_energies": {"favours_the_defect": "most", "chemical_potentials_from_elements_at_0_K_eV": {"Ca": -10.54, "Al": -12.23}, "in_equilibrium_with": ["F₂ gas at 1000 K and 1 bar", "solid CaF₂ from the Materials Project"]}, "unpaired_electrons": {"0": 1, "-1": 0}, "capture_of_a_carrier": {"charge_before": 0, "captures": "electron", "zero_phonon_line_eV": 7.46, "relaxation_energy_eV": 2.64, "mean_phonon_energy_meV": 69, "huang_rhys_factor": 38.1, "classical_barrier_to_nonradiative_capture_eV": 2.19, "emission_peak_if_radiative_eV": 4.81, "emission_width_at_300_K_eV": 1.08}}, "bader_charges": {"method": "Bader's partition of r²SCAN's density in our DFT code, on VASP's structures and spins, in units of e. They are usually much smaller than formal charges.", "by_the_cell's_charge": {"−1": {"guest": 1.67, "atom_that_it_replaces": 2.66, "nearest_neighbours": [{"element": "F", "count": 6, "mean_charge": -0.86, "in_the_perfect_crystal": -0.89}]}}}, "second_code": {"method": "Our DFT code repeated the stable states in r²SCAN as single points on VASP's structures and spins, with its own PAW files and its own energies of the elements. It then searched each for a lower electronic state, with the spin free and the atoms held. The structures, the band edges, any change in a larger supercell and any hydrogen-like estimate are taken from the first calculation, so those aren't checked. For a localised carrier only the closed shell at its structure was repeated, since its energy is taken from that.", "levels_above_valence_band": {"(0/−1)": {"VASP_eV": 3.06, "dft_eV": 3.05, "difference_as_percent_of_the_gap": -0.1}}, "formation_energy_from_the_elements_in_mid_gap": {"dft_eV": 2.0, "difference_as_percent": -10.6}, "search_by_charge": {"−1": "It found no state more than 0.05 eV lower."}}}, "HSE06": {"method": {"name": "HSE06 supercell at one k-point, with the atoms relaxed from where r²SCAN left them after a search in PBEsol, and also from where the other hybrid did, and from its own state with a further hole, and corrected for its size, with r²SCAN's changes of energy in a larger supercell of 152 atoms", "program": "Our DFT code, after the semilocal runs in VASP 6.6.1, with our own scripts for the search, the relaxations and the size correction", "known_error": "As it's run here, 22 levels of single acceptors were 0.12 eV from measured ones on average, or 29% of their mean depth. It gave no value for 2 more, which may be the harder ones. The tests of the method as it's run here weren't blind: the calculation, and our rules for which values count, were refined after results on those cases had been seen, though nothing was fitted to them. It usually binds a localised hole less deeply than the study in r²SCAN does."}, "values": {"host_band_gap_eV": 10.54, "stable_charges": [1, 0, -1], "further_charges_may_be_stable": true, "transition_levels": [{"charges": "+1/0", "above_valence_band_eV": 0.79, "below_conduction_band_eV": 9.76}, {"charges": "0/-1", "above_valence_band_eV": 1.25, "below_conduction_band_eV": 9.3}], "capture_of_a_carrier": {"charge_before": 0, "captures": "electron", "zero_phonon_line_eV": 9.3, "relaxation_energy_eV": 2.85, "mean_phonon_energy_meV": 70, "huang_rhys_factor": 40.8, "classical_barrier_to_nonradiative_capture_eV": 3.65, "emission_peak_if_radiative_eV": 6.45, "emission_width_at_300_K_eV": 1.12}}}, "DD-RSH-CAM": {"method": {"name": "DD-RSH-CAM supercell at one k-point, with the atoms relaxed from where r²SCAN left them after a search in PBEsol, and also from where the other hybrid did, and from its own state with a further hole, and corrected for its size, with r²SCAN's changes of energy in a larger supercell of 152 atoms", "program": "Our DFT code, after the semilocal runs in VASP 6.6.1, with our own scripts for the search, the relaxations and the size correction", "known_error": "As it's run here, 20 levels of single acceptors were 0.53 eV from measured ones on average, or 122% of their mean depth, and mostly too deep. We count that as a miss. It gave no value for 4 more, which may be the harder ones. The tests of the method as it's run here weren't blind: the calculation, and our rules for which values count, were refined after results on those cases had been seen, though nothing was fitted to them. Localised holes have come out over 1 eV too deep, which for Li in MgO is over 150% of the measured depth."}, "values": {"host_band_gap_eV": 15.53, "stable_charges": [1, 0, -1], "further_charges_may_be_stable": true, "transition_levels": [{"charges": "+1/0", "above_valence_band_eV": 3.92, "below_conduction_band_eV": 11.6}, {"charges": "0/-1", "above_valence_band_eV": 4.55, "below_conduction_band_eV": 10.97}]}}}, "formation_energy_from_the_elements_in_mid_gap": {"about": "The guest comes from its element at 0 K, and any atom that it replaces returns to its own, so no compound limits their chemical potentials. The Fermi level is in the middle of HSE06's gap, and each method has its own lowest charge there. The elements have r²SCAN's structures and magnetic orders in each method, but for weak moments and moves worth under 0.05 eV, and any change that r²SCAN found in a larger supercell is added in each, unless the notes on HSE06 say otherwise. Unless it's noted otherwise, the r²SCAN and rev-vdW-DF2 values are VASP's, shifted by our DFT code's difference from it on single points in r²SCAN. The HSE06 value comes from the same code and supercells as its levels, with no dispersion forces. The rev-vdW-DF2 value comes from single points in VASP on r²SCAN's structures and spins, at each charge within 0.5 eV of the lowest in r²SCAN. HSE06's and rev-vdW-DF2's formation energies haven't been checked against measurements. The shift of VASP's values is 0.24 eV downwards.", "r²SCAN": {"program": "VASP, shifted towards our DFT code", "charge": -1, "energy_eV": 2.0}, "HSE06": {"program": "our DFT code", "charge": -1, "by_charge_with_fermi_level_at_valence_band_top_eV": {"+1": 5.26, "0": 6.05, "−1": 7.3}}, "rev-vdW-DF2": {"program": "VASP, shifted towards our DFT code", "charge": -1, "energy_eV": 1.6}}, "explaining_quantities": {"about": "These are for the first supercell, and the charges that came out stable, except those whose energy is only an estimate. Each functional relaxes from the last one's structure, and stops once it's predicted to gain under 8 meV more (16 in r²SCAN, after its first step), so distances may be a few hundredths of an Å off its own minimum, or still the last one's. One k-point can split bonds that should be equal, by as much as 6% for a soft centre in a narrow gap, and so a splitting of that size doesn't show a real distortion. A guest's move off its site may be false too. Orbitals are Kohn–Sham ones at the supercell's one k-point, which misses the band edges, and count from that functional's own valence-band top with no correction for the cell's charge, so they aren't transition levels. The nearest atoms needn't all be bonded.", "host_band_edges_on_r²SCAN's_structure_with_the_mean_potentials_aligned": {"r²SCAN": {"valence_band_top_eV": 0.0, "conduction_band_bottom_eV": 9.08}, "HSE06": {"valence_band_top_eV": -1.18, "conduction_band_bottom_eV": 9.34}}, "host_static_permittivity_in_r²SCAN_principal_values": [4.7, 4.7, 5.0], "r²SCAN": {"moments_and_shares": "within VASP's atomic spheres", "nearest_atoms_of_the_replaced_atom_Å": {"F": [1.8, 1.8, 1.8, 1.8, 1.8, 1.8]}, "by_charge": {"0": {"nearest_atoms_Å": {"F": [2.11, 2.11, 2.11, 2.12, 2.14, 2.37]}, "guest_off_its_site_Å": 0.06, "largest_move_of_a_host_atom_Å": 0.64, "percent_of_the_trapped_carrier_on_the_guest": 1}, "-1": {"nearest_atoms_Å": {"F": [2.13, 2.13, 2.14, 2.13, 2.14, 2.14]}, "guest_off_its_site_Å": 0.0, "largest_move_of_a_host_atom_Å": 0.4, "the_cell's_moment_μB": 0, "highest_filled_orbital": {"eV": 0.61, "percent_on_the_guest": 0}, "lowest_empty_orbital": {"eV": 9.94, "percent_on_the_guest": 1}}}}, "HSE06": {"moments_and_shares": "Hirshfeld's and Voronoi's, in our DFT code", "nearest_atoms_of_the_replaced_atom_Å": {"F": [1.8, 1.8, 1.8, 1.8, 1.8, 1.8]}, "by_charge": {"+1": {"nearest_atoms_Å": {"F": [2.03, 2.11, 2.13, 2.31, 2.51]}, "guest_off_its_site_Å": 0.52, "largest_move_of_a_host_atom_Å": 1.3, "the_cell's_moment_μB": 0, "highest_filled_orbital": {"eV": 0.37, "percent_on_the_guest": 1}, "lowest_empty_orbital": {"eV": 4.62, "percent_on_the_guest": 0}}, "0": {"nearest_atoms_Å": {"F": [2.09, 2.1, 2.11, 2.11, 2.11, 2.38]}, "guest_off_its_site_Å": 0.04, "largest_move_of_a_host_atom_Å": 0.66, "the_cell's_moment_μB": 1, "moment_on_the_guest_μB": 0.01, "highest_filled_orbital": {"eV": 0.56, "percent_on_the_guest": 1}, "lowest_empty_orbital": {"eV": 2.54, "percent_on_the_guest": 1}}, "-1": {"nearest_atoms_Å": {"F": [2.12, 2.12, 2.12, 2.12, 2.12, 2.12]}, "guest_off_its_site_Å": 0.0, "largest_move_of_a_host_atom_Å": 0.38, "the_cell's_moment_μB": 0, "highest_filled_orbital": {"eV": 0.57, "percent_on_the_guest": 1}, "lowest_empty_orbital": {"eV": 11.4, "percent_on_the_guest": 0}}}}, "DD-RSH-CAM": {"moments_and_shares": "Hirshfeld's and Voronoi's, in our DFT code", "nearest_atoms_of_the_replaced_atom_Å": {"F": [1.77, 1.77, 1.77, 1.77, 1.77, 1.77]}, "by_charge": {"+1": {"nearest_atoms_Å": {"F": [2.06, 2.06, 2.08, 2.09, 2.4, 2.43]}, "guest_off_its_site_Å": 0.05, "largest_move_of_a_host_atom_Å": 1.48, "the_cell's_moment_μB": 2, "moment_on_the_guest_μB": 0.01, "highest_filled_orbital": {"eV": 0.35, "percent_on_the_guest": 0}, "lowest_empty_orbital": {"eV": 9.81, "percent_on_the_guest": 1}}, "0": {"nearest_atoms_Å": {"F": [2.06, 2.1, 2.1, 2.1, 2.1, 2.42]}, "guest_off_its_site_Å": 0.06, "largest_move_of_a_host_atom_Å": 1.38, "the_cell's_moment_μB": 1, "moment_on_the_guest_μB": 0.0, "highest_filled_orbital": {"eV": 0.51, "percent_on_the_guest": 1}, "lowest_empty_orbital": {"eV": 9.98, "percent_on_the_guest": 0}}, "-1": {"nearest_atoms_Å": {"F": [2.11, 2.11, 2.1, 2.11, 2.11, 2.11]}, "guest_off_its_site_Å": 0.0, "largest_move_of_a_host_atom_Å": 0.44, "the_cell's_moment_μB": 0, "highest_filled_orbital": {"eV": 0.53, "percent_on_the_guest": 1}, "lowest_empty_orbital": {"eV": 16.4, "percent_on_the_guest": 0}}}}}, "structure": {"host": {"relaxed_in": "r²SCAN", "relaxed_by": "our DFT code", "cell": {"a": 4.884, "c": 12.484}, "sites": [["Al", "6b", 0, 0, 0], ["F", "18e", 0.4135, 0, 0.25]], "starting_structure": "a measured one from the Crystallography Open Database"}, "defect_in_r²SCAN": {"supercell_vectors_Å": [[-4.884, -8.459, 0.0], [-9.768, 0.0, 0.0], [-4.884, -2.82, -8.323]], "the_16_nearest_atoms_from_the_guest_by_charge_Å": {"0": [["F", -0.75, -1.54, -1.23], ["F", -1.71, -0.09, 1.23], ["F", 1.07, -1.39, 1.19], ["F", 1.76, 0.28, -1.16], ["F", -1.01, 1.43, -1.22], ["F", 0.91, 1.68, 1.41], ["F", 1.42, -3.03, -0.99], ["Al", 0.01, -2.82, -2.09], ["F", -2.01, -2.72, 1.0], ["F", -1.39, 3.11, 0.9], ["Al", -2.48, -1.35, 2.12], ["F", -3.39, 0.4, -1.04], ["Al", 2.52, -1.45, 2.1], ["Al", -2.46, 1.5, -2.14], ["F", 3.44, -0.33, 0.99], ["F", 2.01, 2.83, -0.97]], "-1": [["F", 1.76, 0.17, -1.2], ["F", -1.76, -0.17, 1.2], ["F", -0.73, -1.61, -1.2], ["F", 0.73, 1.61, 1.2], ["F", -1.03, 1.44, -1.2], ["F", 1.03, -1.44, 1.2], ["Al", 2.5, 1.41, -2.11], ["Al", -2.5, -1.41, 2.11], ["Al", 0.03, 2.87, 2.12], ["F", 2.01, 2.77, -1.0], ["Al", -2.47, 1.46, -2.12], ["Al", -0.03, -2.87, -2.12], ["Al", 2.47, -1.46, 2.12], ["F", -1.4, 3.13, 1.0], ["F", -2.01, -2.78, 1.0], ["F", 1.4, -3.13, -1.0]]}}}, "notes": {"on all the methods": ["Charges from +1 to −1 were calculated, in a supercell of 64 atoms whose images lie 9.8 Å apart. There, at one mean-value k-point, away from Γ, VASP relaxed 19 defect structures with PBEsol, and then, with r²SCAN, the best at each charge that the defect held. A relaxation stops, often at its first step in the second functional, once it is predicted to gain under 4 meV more in the first or 8 meV in the second (16 after its first step), and that gain is counted. One that runs out of steps may have up to 50 meV left. The size correction (after Kumagai and Oba) uses a static permittivity of 4.7 to 5.0 by axis. Of the structures in PBEsol, 4 began from random distortions, at a charge of −1. Where PBEsol left other forms near the best there, the lowest few were relaxed in r²SCAN too. That stage found no clearly lower state that is counted.", "At a charge of +1 at least one starting structure didn't settle, or moved atoms too far out for this cell, and is left out.", "Only the nearest neighbours are listed, so longer bonds may be left out.", "Every value leaves out spin–orbit coupling, which in r²SCAN hardly changes the host's gap.", "The host was relaxed with its symmetry kept. On a coarser k-mesh that both codes took, VASP's gap with the supercell's PAW files differs from our DFT code's in HSE06 by −0.041 eV (−0.4%), and in DD-RSH-CAM by −0.172 eV (−1.1%). The conduction-band bottom is set by our DFT code's gap, so depths below it from VASP's cells would change by as much against VASP's own.", "DD-RSH-CAM's share of exact exchange comes from the electronic permittivity in r²SCAN, and wasn't made self-consistent. Fitted to the screening in the random-phase approximation on r²SCAN's bands, its inverse range is 1.55 Å⁻¹.", "The search can still miss a lower structure. In 91 settled defects of a random sample, twelve further random starting structures at each charge that they held lowered the least energy at some Fermi level by over 0.1 eV in 11, in r²SCAN's first supercell. The median of those falls was 0.4 eV (17% of the gap), and the largest 1.9 eV. Counting unstable charges too, 27 of 424 states fell by over 0.1 eV. This record's values include no such further random structures.", "To scale any error here, 0.1 eV is 0.95% of this crystal's gap in HSE06. The tests and other runs of ours that the methods' notes cite mostly used earlier builds of the programs."], "on r²SCAN": ["Aligned by the mean electrostatic potential, HSE06's valence-band top lies 1.18 eV below r²SCAN's, and its conduction-band bottom 0.26 eV above r²SCAN's, whose gap is 9.08 eV with the supercell's settings. Unless it is said below, a deep level stays put while those edges move, so its depth changes by that edge's shift.", "With r²SCAN, VASP also relaxed the states that are stable or nearly so in a larger supercell, of 152 atoms whose images lie 12.5 Å apart, and corrected them likewise. That changed their energies by −0.01 eV at 0 with the hole trapped, −0.03 eV at 0 with the hole trapped in another way and −0.23 eV at −1. The results include those changes, while the structures are the first cell's. Any other charge takes the change of the nearest one that was repeated without a trapped carrier. Counting from the valence-band top, the first cell alone gave (0/−1) at 3.28 eV. A still larger cell might move (0/−1) and the formation energy by up to as much again, either way.", "At the level (0/−1) the hole is localised on a pair of F that were 2.40 Å apart. Its energy is taken from the orbital that it empties, in the distorted cell with that orbital filled, since r²SCAN would spread it out, and moves with the valence-band top from r²SCAN to HSE06. It isn't known whether the defect can turn positive, since no starting structure put a second hole into the first one's distortion.", "At a charge of −1, it has 6 F at 2.13 Å, where Al had 6 F at 1.80 Å. At a charge of 0 the defect has the localised hole. It is shared by two F, which close from 2.40 to 1.95 Å and hold 53% and 44% of its orbital.", "At a charge of 0 the defect can capture an electron from the conduction-band bottom, which frees 7.46 eV. The atoms then move, by 2.6 amu^½ Å in mass-weighted distance, and give 2.64 eV to phonons, so the emission peaks at 4.81 eV. That relaxation includes its change of +0.18 eV from the first supercell to the larger one in r²SCAN, since that cell changed the two charges' energies unequally. Of the first supercell's 2.46 eV, 0.58 eV is the correction for the cell's size, mostly for the ions' polarisation beyond it. The motion and its forces are only those within the cell. By the forces that set off that motion, the phonons' mean energy is 69 meV, and so the Huang–Rhys factor is 38. That makes the band 1.01 eV wide at half its height in the cold, and 1.08 eV at 300 K. The two states' parabolas cross 2.2 eV up, which is the classical barrier to capture without light. Any error in HSE06's gap passes into these energies. Stiff modes rule the phonons' mean energy, so the Huang–Rhys factor is a lower bound. In our tests of an earlier version of this method in GaN, emission peaks were 0.15 to 0.9 eV too low, or 4 to 26% of its gap.", "By this method a hole also traps itself in the perfect crystal, by 1.62 eV, so no more than the rest of its depth binds it to the defect.", "With the Fermi level at the valence-band top, the formation energy is 3.63 eV at a charge of +1. By these runs that charge is never stable, and in a larger cell the defect may not keep it.", "F₂ is taken as no richer than at 1000 K and 1 bar, and all else is at 0 K. With the Fermi level less than 4.95 eV below the conduction-band bottom its energy is below zero, so it would form until it had pushed the Fermi level back.", "The supercell's shape and volume were held, and the strain around this Ca reaches its images, so the formation energies may be too high or too low.", "HSE06 often makes so wide a gap too narrow, by a few tenths of an eV or, in the widest, by over 2 eV, so levels may lie further from one edge or both than is given, and one just inside the true gap may be missed. The edges' error also passes into the formation energies of charged states, and of those with a shallow or localised carrier.", "The chemical potentials rest on energies at 0 K in r²SCAN, by our DFT code, of the elements, the host and any competing phases, each relaxed within its symmetry and searched for lower magnetic states in small cells. Those phases were picked from lists of known and predicted crystals by earlier calculations and learned potentials' estimates, so one may have been missed. Unmeasured cells that seem to be only the host with a little of the guest weren't counted."], "on HSE06": ["Our DFT code then relaxed the perfect cell and seven of the defect's structures in HSE06, on the same lattice. The perfect cell's atoms moved by up to 0.01 Å, which gained 0.02 eV, and the defect's structures were given the same moves beforehand. The valence-band top and the gap of 10.54 eV are HSE06's by our DFT code for the crystal's own cell, whose atoms were relaxed likewise, but on a k-mesh and with its symmetry kept. That widened the gap by 0.03 eV.", "At each structure's end our DFT code searched for a lower electronic state, with the net spin free. The atoms were held in that search, so it can miss a state that is lower only once they have moved. For the states that count it found none more than 0.03 eV lower.", "At a charge of +1 the defect was also relaxed from the structure and spin that it first had in DD-RSH-CAM, which gave no clearly lower state that it holds tightly. At a charge of 0 the defect was also relaxed from the structure and spin that it first had in DD-RSH-CAM, which gave no clearly lower state that it holds tightly. At a charge of +1 the defect was also relaxed from this hybrid's state at a charge of 0, with a further hole put on another F nearby, which gave no clearly lower state with that hole trapped.", "With r²SCAN, VASP also relaxed the states that are stable or nearly so in a larger supercell, of 152 atoms whose images lie 12.5 Å apart, and corrected them likewise. That changed their energies by −0.01 eV at 0 and −0.23 eV at −1. HSE06 wasn't run in that cell, and its energies at those charges are given the same changes. A still larger cell might move a level by up to as much again, either way. Any other charge takes the change of the nearest one that was repeated without a trapped carrier. Where its own hole is spread and not trapped, that state takes the change of the one without it.", "As the Fermi level rises through the gap, the defect's charge goes from +1 to 0, then −1. (+1/0) lies 0.79 eV above the valence-band top and 9.76 eV below the conduction-band bottom. (0/−1) lies 1.25 eV above the valence-band top and 9.30 eV below the conduction-band bottom.", "Counting from the valence-band top, the study from r²SCAN's energies, in HSE06's gap of 10.52 eV on r²SCAN's structure, has (0/−1) at 3.06 eV. That study's energy at a charge of 0 isn't plain r²SCAN's, whose self-interaction tends to spread a carrier. The trapped hole's energy is taken from its orbital, as calculated in the same structure without that carrier.", "At a charge of −1, it has 6 F at 2.12 Å, where Al had 6 F at 1.80 Å. At a charge of 0, with one unpaired electron and 95% of the atoms' spin on two F, it has 6 F at 2.09 to 2.38 Å, where Al had 6 F at 1.80 Å.", "The defect's own relaxation in HSE06 gained 0.24 eV at +1, 0.02 eV at 0 and 0.01 eV at −1. With self-interaction taken out, the study in r²SCAN traps a hole 3.06 eV from the valence-band top, at a charge of 0. Methods can differ by half an eV or more on such a carrier, even on one structure.", "At a charge of 0 the defect can capture an electron from the conduction-band bottom, which frees 9.30 eV. The atoms then move, by 2.8 amu^½ Å in mass-weighted distance, and give 2.85 eV to phonons, so the emission peaks at 6.45 eV. That relaxation includes its change of +0.18 eV from the first supercell to the larger one in r²SCAN, since that cell changed the two charges' energies unequally. Of the first supercell's 2.67 eV, 0.51 eV is the correction for the cell's size, mostly for the ions' polarisation beyond it. The motion and its forces are only those within the cell. By the forces that set off that motion, the phonons' mean energy is 70 meV, and so the Huang–Rhys factor is 41. That makes the band 1.05 eV wide at half its height in the cold, and 1.12 eV at 300 K. The two states' parabolas cross 3.7 eV up, which is the classical barrier to capture without light. Any error in HSE06's gap passes into these energies. Stiff modes rule the phonons' mean energy, so the Huang–Rhys factor is a lower bound. This hybrid's light, as it's calculated here, wasn't checked against measurement.", "In the study in r²SCAN, the last hole at a charge of +1 is bound hardly more deeply, if at all, than one that traps itself in the perfect crystal, which gains 1.62 eV with its self-interaction avoided. So it may belong or pass to the host, and that charge may not be stable. HSE06 often makes so wide a gap too narrow, by a few tenths of an eV or, in the widest, by over 2 eV, so levels may lie further from one edge or both than is given, and one just inside the true gap may be missed.", "The search can miss holes that are trapped on separate anions, and the hybrid was given a further start for them only where its notes say so, on one choice of atoms. So a state with several holes may lie lower than any here, by some tenths of an eV or more, which would move or add levels on the valence band's side.", "This Ca has no valence electron left to give once the defect's charge is −1, so at +1 the further holes are on the host's atoms."], "on DD-RSH-CAM": ["Our DFT code then relaxed the perfect cell and six of the defect's structures in DD-RSH-CAM, on the same lattice. The perfect cell's atoms moved by up to 0.14 Å, which gained 0.98 eV, and the defect's structures were given the same moves beforehand. The valence-band top and the gap of 15.53 eV are DD-RSH-CAM's by our DFT code for the crystal's own cell, whose atoms were relaxed likewise, but on a k-mesh and with its symmetry kept. That widened the gap by 0.12 eV. DD-RSH-CAM's share of exact exchange falls from 100% at short range to 51% at long range, which is the inverse of the crystal's electronic permittivity, and is half way between at 0.3 Å.", "At each structure's end our DFT code searched for a lower electronic state, with the net spin free. The atoms were held in that search, so it can miss a state that is lower only once they have moved. For the states that count it found none more than 0.03 eV lower.", "At a charge of +1 the defect was also relaxed from the structure and spin that it first had in HSE06, which gave no clearly lower state that it holds tightly. At a charge of +1 the defect was also relaxed from this hybrid's state at a charge of 0, with a further hole put on another F nearby, which gave the state that counts, whose gain on relaxing is from there. It takes the larger supercell's change at 0, whatever is said of its own charge.", "With r²SCAN, VASP also relaxed the states that are stable or nearly so in a larger supercell, of 152 atoms whose images lie 12.5 Å apart, and corrected them likewise. That changed their energies by −0.01 eV at 0 and −0.23 eV at −1. DD-RSH-CAM wasn't run in that cell, and its energies at those charges are given the same changes. A still larger cell might move a level by up to as much again, either way. Any other charge takes the change of the nearest one that was repeated without a trapped carrier. Where its own hole is spread and not trapped, that state takes the change of the one without it.", "As the Fermi level rises through the gap, the defect's charge goes from +1 to 0, then −1. (+1/0) lies 3.92 eV above the valence-band top and 11.60 eV below the conduction-band bottom. (0/−1) lies 4.55 eV above the valence-band top and 10.97 eV below the conduction-band bottom.", "Counting from the valence-band top, the study from r²SCAN's energies, in HSE06's gap of 10.5 eV, has (0/−1) at 3.06 eV. That puts (0/−1) 7.46 eV below HSE06's conduction-band bottom. That study's energy at a charge of 0 isn't plain r²SCAN's, whose self-interaction tends to spread a carrier. The trapped hole's energy is taken from its orbital, as calculated in the same structure without that carrier.", "At a charge of −1, it has 6 F at 2.11 Å, where Al had 6 F at 1.77 Å. At a charge of 0, with one unpaired electron and 94% of the atoms' spin on one F, it has 6 F at 2.06 to 2.42 Å, where Al had 6 F at 1.77 Å, and one F atom has moved 1.4 Å off its site. At a charge of +1, with two unpaired electrons and 94% of the atoms' spin on two F, it has 6 F at 2.06 to 2.43 Å, where Al had 6 F at 1.77 Å, and 2 F atoms have moved 1.4 to 1.5 Å off their sites.", "The defect's own relaxation in DD-RSH-CAM gained 0.97 eV at +1, 1.80 eV at 0 and 0.12 eV at −1. With self-interaction taken out, the study in r²SCAN traps a hole 3.06 eV from the valence-band top, at a charge of 0. Methods can differ by half an eV or more on such a carrier, even on one structure.", "At a charge of 0 the defect can capture an electron from the conduction-band bottom, which frees 10.97 eV. Its luminescence isn't settled, since the larger supercell changed its two charges' energies unequally, and gave no relaxation energy that applies to it. The atoms then move, by 5.6 amu^½ Å in mass-weighted distance. Any error in DD-RSH-CAM's gap passes into these energies.", "In the study in r²SCAN, the last hole at a charge of +1 is bound hardly more deeply, if at all, than one that traps itself in the perfect crystal, which gains 1.62 eV with its self-interaction avoided. So it may belong or pass to the host, and that charge may not be stable. In our tests on seven alkali halides, DD-RSH-CAM's gap was within 0.45 eV of the measured one in five, and 0.8 and 1.3 eV too wide in the two fluorides. So this gap may be too wide, and levels may lie nearer one edge or both than is given.", "The search can miss holes that are trapped on separate anions, and the hybrid was given a further start for them only where its notes say so, on one choice of atoms. So a state with several holes may lie lower than any here, by some tenths of an eV or more, which would move or add levels on the valence band's side.", "A further hole began with its spin parallel to the others. "]}, "run_times": ["HSE06 single point, with a search for lower states, in our DFT code, 2 runs (64 atoms): 50 to 109 s each on 8 vCPUs (AMD EPYC).", "HSE06 relaxation, with a search for lower states, in our DFT code, 8 runs (64 atoms): 71 to 1,418 s each on 8 vCPUs (AMD EPYC, Intel Xeon).", "HSE06 band edges of the host in our DFT code (8 atoms): 6 s on 16 vCPUs (AMD EPYC).", "HSE06 relaxation of the host's own cell in our DFT code (8 atoms): 19 s on 8 vCPUs (AMD EPYC).", "HSE06 band edges of the host in our DFT code (8 atoms): 10 s on 8 vCPUs (AMD EPYC).", "DD-RSH-CAM single point, with a search for lower states, in our DFT code, 2 runs (64 atoms): 89 to 190 s each on 8 vCPUs (AMD EPYC).", "DD-RSH-CAM relaxation, with a search for lower states, in our DFT code, 8 runs (64 atoms): 182 to 2,451 s each on 8 vCPUs (AMD EPYC, Intel Xeon).", "DD-RSH-CAM band edges of the host in our DFT code (8 atoms): 11 s on 16 vCPUs (AMD EPYC).", "DD-RSH-CAM relaxation of the host's own cell in our DFT code (8 atoms): 32 s on 8 vCPUs (AMD EPYC).", "DD-RSH-CAM band edges of the host in our DFT code (8 atoms): 18 s on 8 vCPUs (AMD EPYC).", "HSE06 single point of a reference in our DFT code, 2 runs (1 atoms): 11 to 13 s each on 8 vCPUs (AMD EPYC).", "r²SCAN single point, with a search for lower states, in our DFT code, 3 runs (64 atoms): 21 to 24 s each on 8 vCPUs (AMD EPYC).", "r²SCAN single point of a reference in our DFT code, 2 runs (1 atoms): 3 s each on 8 vCPUs (AMD EPYC)."]}